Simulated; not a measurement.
{"formula": "Rb4US5", "space_group": "I4/m", "property": "relaxed structure and formation energy", "method": {"name": "r²SCAN+rVV10", "program": "dft", "known_error": "On compounds of Pa to Cm in our tests, with or without rVV10, it missed over 50 measured formation enthalpies by 0.07 to 0.08 eV per atom and 147 volumes by 2.2% on average. Its competing phases and elements may have used any of our builds. Put on one zero, their energies agreed within 0.13 meV per atom in nine of ten, but about one magnetic run in fifty ended in another state."}, "notes": ["A learned potential took the relaxation's first steps, and DFT finished it. No distortion of lower symmetry was looked for, except any that an order of spins or orbitals brings, so the crystal may be unstable against one.", "The values with spin–orbit coupling rest on a further run, with no atom moved. All the others leave it out. With Pa to Cm we haven't tested the coupling's effect on the formation energy against measurement, and it can differ much between functionals and between programs.", "The hull is built from a list of measured and predicted phases of these elements, in the same method. Most of those were relaxed by a learned potential and then loosely by DFT, which in a few left the potential's cell as it was.", "In our tests the cohesive energies of Th to Cm missed by up to 1 eV per atom.", "A label such as S1 counts that element's sites, in the structure's order.", "The formation energy is relative to bcc Rb, α-U and orthorhombic S₈.", "Uranium has no stable isotope, so this crystal is radioactive.", "With spin–orbit coupling a gap in r²SCAN+rVV10 is usually too narrow, so it needn't be nearer the real one than the gap without."], "caution": "Some of these results are doubtful; see the notes after them.", "values": {"formation_energy_eV_per_atom": -1.459, "energy_above_hull_meV_per_atom": 44, "cohesive_energy_eV_per_atom": 3.93, "band_gap_eV": 1.09, "gap_is_direct": false, "least_direct_gap_eV": 1.11, "density_g_per_cm3": 3.21, "volume_Å3_per_atom": 38.27, "magnetic_order": "none", "formation_energy_with_spin_orbit_eV_per_atom": -1.476, "band_gap_with_spin_orbit_eV": 0.86, "least_direct_gap_with_spin_orbit_eV": 0.99, "dimensions_of_bonding": 3, "is_polar": false, "nearest_neighbours_Å": {"U–S": 2.54, "Rb–S": 3.24}, "neighbours": {"Rb": "6 S at 3.24 to 3.50 Å", "U": "6 S (4 at 2.54 and 2 at 2.59 Å) [US₆ octahedron]", "S1": "2 U at 2.59 Å (180° apart) and 4 Rb at 3.24 Å", "S2": "1 U at 2.54 Å and 5 Rb (1 at 3.29, 2 at 3.43 and 2 at 3.50 Å)"}, "lowest_mixture_of_other_formulas": [{"formula": "Rb3US4", "space_group": "P2/c", "share_of_atoms": 0.8, "formation_energy_eV_per_atom": -1.603, "structure_is_from": "Alexandria"}, {"formula": "Rb2S2", "space_group": "P-62m", "share_of_atoms": 0.2, "formation_energy_eV_per_atom": -1.103, "structure_is_from": "the Materials Project"}], "energy_above_that_mixture_meV_per_atom": 44}, "structure": {"cell": {"a": 12.161, "c": 5.176}, "sites": [["Rb", "8h", 0.2532, 0.3996, 0], ["U", "2a", 0, 0, 0], ["S", "2b", 0, 0, 0.5], ["S", "8h", -0.077, 0.8061, 0]], "relaxed_in": "r²SCAN+rVV10", "before_relaxation": {"source": "a calculated one, made by putting other elements into a structure from the Materials Project or the Crystallography Open Database and relaxing it with the learned potential PET-OMat", "left_out_as_compressed": true, "compared_with": "the relaxed cell, which is over 3% larger"}}, "notes_on_the_results": {"notes": ["The crystal's relaxation moved far from the starting structure.", "Through its 6 S, U shares corners with 2 U (U–S–U 180°). That count leaves out Rb.", "Another structure of this formula, one from OQMD in space group I4, lies 18 meV per atom above the crystal.", "No moments survive from a start with parallel spins.", "The band gap is indirect, from the zone-boundary point k = (1, 0, 0) to the zone-boundary point k = (0.5, 0, 0.5). The least direct gap lies at the zone-boundary point k = (1, 0, 0). Here k is in the reciprocal axes of the conventional cell.", "At its size, the gap in r²SCAN+rVV10 is typically 20 to 40% too narrow, by our tests, and can be under half the real one."]}, "run_times": {"relaxation_and_ground_state": ["r²SCAN+rVV10 single point, 2 runs (10 atoms): 11 s (24 k-points) and 17 s (32 k-points, spin-polarised) on 4 vCPUs (Intel Xeon).", "r²SCAN+rVV10 relaxation, 2 runs (10 atoms): 74 s (24 k-points, 3 steps) and 4.3 min (32 k-points, 20 steps) on 4 vCPUs.", "r²SCAN+rVV10 relaxation (10 atoms, 160 k-points, 2 steps): 24 s on 16 vCPUs (AMD EPYC).", "r²SCAN+rVV10 single point with band energies (10 atoms, 24 k-points, bands at 37 k-points): 5 s on 16 vCPUs (AMD EPYC).", "r²SCAN+rVV10 single point with band energies (10 atoms, 24 k-points, bands at 25 k-points): 8 s on 4 vCPUs (AMD EPYC).", "r²SCAN+rVV10+SOC single point with band energies, 2 runs (10 atoms, 24 k-points): 6 s (with a search for the band edges over many further k-points) and 8 s (bands at 8 k-points) on 16 vCPUs.", "Together these used 36 vCPU-minutes."]}}